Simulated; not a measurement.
{"formula": "Cs2CrS3", "space_group": "Cmce", "property": "magnetic ground state among collinear orders", "method": {"name": "r²SCAN+rVV10", "program": "dft", "known_error": "On insulators without a U in our tests, it told rightly whether a magnet has a net moment or is an antiferromagnet in 124 of 135, missed measured ordered moments by 0.4 μB on average, and gave an order to 9 of 22 that really have none. Its competing phases and elements may have used any of our builds. Put on one zero, their energies agreed within 0.13 meV per atom in nine of ten, but about one magnetic run in fifty ended in another state."}, "notes": ["The moments are spins alone, and a site's is that within a sphere whose radius is about 0.4 of its atom's shortest bond.", "A label such as S1 counts that element's sites, in the structure's order.", "Without a U, the gap in r²SCAN+rVV10 of a compound with moments on an open d shell can be several times too narrow."], "caution": "Some of these results are doubtful; see the notes after them.", "structure": {"cell": {"a": 6.996, "b": 13.793, "c": 16.177}, "sites": [["Cs", "8f", 0, 0.0676, 0.1445], ["Cs", "8f", 0, 0.132, 0.5689], ["Cr", "8f", 0, 0.2572, 0.3257], ["S", "8e", 0.25, 0.3058, 0.25], ["S", "8f", 0, 0.1053, 0.3522], ["S", "8f", 0, 0.1652, 0.9397]], "relaxed_in": "r²SCAN+rVV10", "starting_structure": "a calculated one from the Alexandria database"}, "values": {"magnetic_order": "ferromagnetic", "kind_of_order_is_decided_in_this_method": false, "net_moment_μB_per_formula_unit": 2.0, "magnetisation_T": 0.12, "site_moments_μB": {"Cr": 1.8, "S1": -0.05, "S3": -0.04}, "list_of_orders": [{"order": "parallel spins", "energy_meV_per_magnetic_atom": 0}, {"order": "spins opposed in none of the Cr–Cr pairs at 4.27 Å, none at 6.64 Å, none at 7.00 Å and all at 7.32 Å", "energy_meV_per_magnetic_atom": 0.7}, {"order": "spins opposed in none of the Cr–Cr pairs at 4.27 Å, all at 6.64 Å, none at 7.00 Å and none at 7.32 Å", "energy_meV_per_magnetic_atom": 0.7}, {"order": "spins opposed in none of the Cr–Cr pairs at 4.27 Å, all at 6.64 Å, none at 7.00 Å and all at 7.32 Å", "energy_meV_per_magnetic_atom": 1.1}, {"order": "spins opposed in all of the Cr–Cr pairs at 4.27 Å, all at 6.64 Å, none at 7.00 Å and none at 7.32 Å", "energy_meV_per_magnetic_atom": 5.0}]}, "ground_state": {"method": "r²SCAN+rVV10", "program": "dft", "energy_above_hull_meV_per_atom": 61}, "notes_on_the_results": {"notes": ["By their coarse meshes of k-points, the list's energies can be several meV off.", "Another structure of this formula, one from our own calculations in space group C2/m, lies 59 meV per atom below the crystal.", "The magnetic order is undecided, since the lowest states are too close to rank with confidence. The values are for one of them. The pairs that S bridges at over 140° are Cr–S–Cr at 4.27 Å (145°).", "This is the lowest state found from 12 collinear starts. The list's distances and energies, per Cr, are from rougher runs with fewer k-points, on the structure relaxed from parallel spins. In the rougher runs, an opposed order at +2.4 meV per Cr has a gap in r²SCAN+rVV10 that is 0.23 eV wider than parallel spins'. The list leaves out further states, from +2.4 up."]}}